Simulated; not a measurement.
{"material": "amorphous SiO₂/largely crystalline HfO₂ with an oxide layer of 75% Lu and 25% Dy", "family": "dipole layers between amorphous silica and largely crystalline hafnia", "design": {"dopant": "Dy", "codopant": "Lu", "share": 75}, "added_cations_1e14_per_cm2": {"Dy": 1.81, "Lu": 5.44}, "method": "Learned potentials made this structure. NEP89 quenched the two films, and PET-MAD relaxed them, and then, with every mass set to 25 u, melted the middle of the stack at 5000 K, held it at 3200 K for 4.5 ps, cooled it to 1400 K in 9 ps and then to 100 K, and relaxed it. r²SCAN in our DFT code at 500 eV (PAW, Γ point, dipole correction) then relaxed it for up to 12 steps, towards 0.12 eV/Å. Atoms tagged 0 stayed where the potentials put them, and those tagged 2 moved as one body. The undoped stacks' and crystalline oxides' values were calculated beforehand in our DFT code, with the same PAW files. A threshold shift is the vacuum step of a blank, which is the same stack with a layer of HfO₂, less this stack's. The learned potential is poor for open 4f shells, so it melted Y in place of Dy, and only the DFT relaxation tells the two apart. There Dy is trivalent, with its 4f electrons held in the core, so their levels are left out of the gap.", "check_against_measurements": "This method missed its check: for six elements, differences between mean shifts were 0.32 V off, where 0.25 was allowed and predicting no change gives 0.44. That supports a large change's direction, and not its size. The other quantities are unchecked. Measured with Dy alone, in other stacks: about −0.25 V from a 1 nm cap, of which an unknown share reached the interface (Van Elshocht et al., Journal of Vacuum Science and Technology B 27, 209, 2009). No measured shift was compared for Lu.", "limits": "There is no silicon channel, gate metal or fixed charge, and the layer was put at the interface by hand. The potentials have no explicit long-range electrostatics. PET-MAD's energies favour large dipoles more than r²SCAN's do, so it probably exaggerates differences between layers. The slab's free faces can set its gap. The melt's height is fixed by an assumed volume for each oxide, which the added thickness mostly repeats.", "note": "This is one small glass. Its step scatters from glass to glass by 0.6 to 1.2 V, depending on the layer, so only the mean of many is a prediction. A state's shares are as our DFT code divides it among the atoms, and another division would give other shares.", "caution": "Some of these results are doubtful; see the notes after them.", "zero_of_the_shifts": "The blank only adds HfO₂ to HfO₂, which should shift nothing, yet its vacuum step lies 0.26 ± 0.05 V from that of the stack with no layer, for an unknown cause. So the zero of these shifts is unsure by about that much, and those from the blank were mostly more negative than the measured ones.", "threshold_shift_of_all_cells_V": {"mean": -0.384, "standard_error": 0.072, "cells": 127, "mean_from_the_stack_with_no_layer": -0.117}, "r2SCAN": {"vacuum_step_hafnia_less_silica_eV": 0.026, "slab_gap_eV": 3.649, "highest_filled_state_shares": {"O": 0.94, "Si": 0.0, "Hf": 0.04, "Lu": 0.02, "Dy": 0.0}, "lowest_empty_state_shares": {"O": 0.61, "Si": 0.37, "Hf": 0.0, "Lu": 0.02, "Dy": 0.0}, "threshold_shift_V": -1.671, "largest_force_left_eV_per_angstrom": 0.389, "dopants": {"Dy": {"effective_coordination_number": 6.02, "oxygen_bond_angstrom": 2.326, "share_of_its_oxygens_on_Si": 0.29, "share_of_its_oxygens_on_Hf": 0.79}, "Lu": {"effective_coordination_number": 5.15, "oxygen_bond_angstrom": 2.204, "share_of_its_oxygens_on_Si": 0.4, "share_of_its_oxygens_on_Hf": 0.64}}, "Si_O_Si_bridges": 41, "oxygens_on_one_Si": 13, "O_O_bonds": 0}, "structure_from_the_learned_potentials": {"cell_angstrom": [10.5, 10.5, 29.0], "elements": "O Si Si O O Si Si O O Si O O Si O O O O O Si O O O O O O O O O Si O O Si O O O Si Si O O O Si O O O Si O O Si O O Si Si Si O Si O O O O Si O O Si Si Si O Si Si O O O O O O Hf O Hf Hf O O O O Hf Hf O Hf O O O O O O Hf Hf O O Hf Hf O O Hf O O Hf Hf O O O O Hf Hf O O Hf O O Hf O O O O O Hf O O Hf O Hf O Hf O O O O Hf O O O Hf O O O O Hf O O Lu Lu O O O O Lu O O O O Lu O Dy Dy O Lu Lu", "tags": "01110100000101101000111101010101000000001111011110100011100101011101100111221122212122111222121122112212222111121121112212121211122222121122112111111111111111111111", "positions_angstrom": [[0.079, 10.281, 7.695], [8.199, 9.861, 14.924], [8.957, 3.667, 11.484], [1.033, 3.364, 9.828], [1.404, 2.57, 7.491], [7.402, 2.443, 8.938], [5.028, 10.358, 7.059], [2.867, 2.865, 5.381], [10.083, 4.404, 7.714], [9.795, 4.608, 6.103], [2.537, 8.238, 8.463], [9.398, 0.17, 15.752], [1.362, 2.436, 5.869], [9.99, 2.464, 11.814], [4.184, 0.981, 10.748], [9.0, 10.304, 5.536], [7.516, 3.157, 15.426], [5.268, 10.115, 8.638], [1.043, 3.939, 8.291], [8.203, 4.44, 5.752], [8.438, 9.521, 9.496], [7.829, 3.723, 12.647], [1.688, 1.115, 11.316], [0.498, 9.05, 10.115], [4.459, 1.349, 6.755], [3.498, 10.253, 13.017], [0.972, 0.906, 5.479], [7.467, 7.508, 11.598], [0.024, 10.211, 6.057], [4.4, 4.733, 12.218], [4.045, 9.175, 6.526], [3.963, 3.744, 13.446], [6.815, 3.069, 7.535], [0.403, 8.743, 5.536], [2.076, 5.134, 7.896], [9.358, 0.05, 8.747], [3.682, 5.298, 8.118], [0.218, 3.483, 5.342], [10.279, 6.094, 5.653], [7.656, 1.917, 5.416], [5.953, 8.088, 11.873], [2.145, 5.926, 11.948], [0.736, 7.316, 15.303], [3.282, 2.402, 12.864], [0.621, 7.326, 6.276], [3.837, 5.416, 9.737], [5.923, 9.56, 11.128], [5.452, 0.225, 10.123], [9.907, 4.966, 11.473], [2.228, 7.192, 6.065], [7.03, 3.915, 14.073], [4.264, 2.882, 6.227], [7.805, 0.562, 6.281], [8.265, 0.832, 7.826], [3.173, 0.984, 12.056], [6.531, 1.47, 9.831], [8.231, 3.392, 9.95], [6.435, 10.212, 6.276], [4.238, 3.925, 7.484], [3.697, 5.868, 11.31], [4.31, 6.599, 7.364], [0.856, 6.531, 9.978], [3.308, 7.849, 7.074], [0.54, 2.005, 10.638], [1.053, 7.923, 9.142], [9.995, 1.201, 9.691], [7.058, 3.302, 5.964], [0.549, 6.168, 11.512], [4.613, 7.228, 11.429], [5.545, 3.432, 5.347], [0.199, 7.421, 7.86], [10.195, 7.238, 12.398], [4.584, 1.963, 18.082], [4.605, 5.652, 18.161], [4.328, 3.815, 22.132], [0.446, 3.818, 23.606], [5.835, 9.147, 19.562], [3.406, 7.394, 18.166], [5.744, 5.57, 21.649], [3.214, 5.565, 21.844], [2.888, 0.314, 23.654], [7.171, 0.372, 19.87], [6.992, 2.064, 23.232], [0.717, 5.535, 19.469], [8.465, 5.566, 21.844], [6.993, 9.064, 23.232], [1.589, 0.067, 15.874], [9.808, 0.275, 19.981], [7.1, 3.811, 19.335], [8.137, 7.314, 23.656], [5.697, 3.818, 23.604], [5.741, 2.068, 21.647], [3.464, 3.792, 18.22], [1.743, 9.063, 23.234], [1.972, 2.351, 17.591], [9.91, 3.821, 19.874], [1.742, 5.564, 23.235], [4.329, 7.315, 22.133], [9.818, 7.373, 19.982], [1.886, 7.261, 19.667], [1.742, 2.064, 23.232], [0.447, 0.318, 23.606], [4.147, 7.404, 16.096], [9.58, 3.815, 22.132], [9.579, 7.317, 22.132], [0.446, 7.32, 23.608], [0.492, 2.069, 21.649], [4.86, 3.798, 16.508], [1.772, 0.322, 19.422], [8.494, 0.264, 18.383], [6.057, 5.524, 19.562], [3.215, 9.064, 21.844], [4.611, 3.794, 19.97], [8.473, 7.368, 18.339], [8.138, 0.314, 23.655], [1.937, 3.826, 19.671], [5.769, 2.003, 16.186], [7.137, 1.707, 17.686], [2.887, 7.312, 23.657], [3.214, 2.067, 21.843], [7.14, 7.236, 19.808], [8.464, 9.066, 21.844], [0.404, 9.002, 16.174], [2.888, 3.814, 23.658], [9.855, 5.809, 17.959], [9.578, 0.316, 22.131], [4.316, 0.719, 15.837], [5.962, 2.017, 19.566], [4.669, 0.323, 20.073], [4.328, 0.316, 22.131], [5.696, 0.319, 23.605], [0.494, 5.57, 21.65], [8.465, 2.066, 21.842], [5.696, 7.318, 23.608], [0.772, 9.027, 19.546], [0.493, 9.068, 21.648], [10.404, 3.899, 15.87], [4.589, 7.401, 19.968], [6.993, 5.564, 23.234], [5.743, 9.068, 21.649], [2.142, 5.472, 17.668], [9.857, 9.054, 17.982], [8.139, 3.814, 23.657], [0.732, 2.137, 19.486], [5.995, 8.17, 13.503], [5.494, 3.258, 13.983], [5.512, 5.79, 16.132], [9.232, 8.922, 11.34], [1.847, 8.746, 17.662], [6.984, 5.518, 14.39], [8.619, 9.528, 13.354], [6.742, 0.042, 15.146], [0.416, 1.876, 16.074], [3.052, 4.488, 14.537], [9.844, 1.897, 17.921], [7.32, 9.096, 18.061], [8.456, 8.314, 15.545], [1.394, 5.37, 15.666], [4.46, 9.142, 18.072], [8.662, 3.937, 17.601], [4.6, 9.395, 14.736], [7.202, 5.883, 17.551], [8.201, 7.222, 13.688], [3.093, 0.322, 17.639]]}, "structure_after_r2SCAN": {"cell_angstrom": [10.5, 10.5, 29.0], "elements": "O Si Si O O Si Si O O Si O O Si O O O O O Si O O O O O O O O O Si O O Si O O O Si Si O O O Si O O O Si O O Si O O Si Si Si O Si O O O O Si O O Si Si Si O Si Si O O O O O O Hf O Hf Hf O O O O Hf Hf O Hf O O O O O O Hf Hf O O Hf Hf O O Hf O O Hf Hf O O O O Hf Hf O O Hf O O Hf O O O O O Hf O O Hf O Hf O Hf O O O O Hf O O O Hf O O O O Hf O O Lu Lu O O O O Lu O O O O Lu O Dy Dy O Lu Lu", "tags": "01110100000101101000111101010101000000001111011110100011100101011101100111221122212122111222121122112212222111121121112212121211122222121122112111111111111111111111", "positions_angstrom": [[0.079, 10.281, 7.695], [8.085, 10.056, 14.711], [9.034, 3.701, 11.309], [1.047, 3.346, 9.81], [1.404, 2.57, 7.491], [7.445, 2.397, 8.889], [5.028, 10.358, 7.059], [2.867, 2.865, 5.381], [10.083, 4.404, 7.714], [9.795, 4.608, 6.103], [2.537, 8.238, 8.463], [9.264, 0.473, 15.414], [1.362, 2.436, 5.869], [10.021, 2.495, 11.776], [4.229, 1.007, 10.68], [9.0, 10.304, 5.536], [7.691, 3.3, 15.032], [5.268, 10.115, 8.638], [1.043, 3.939, 8.291], [8.203, 4.44, 5.752], [8.409, 9.49, 9.405], [7.782, 3.799, 12.301], [1.706, 1.091, 11.242], [0.472, 9.061, 10.057], [4.459, 1.349, 6.755], [3.466, 10.242, 12.881], [0.972, 0.906, 5.479], [7.514, 7.518, 11.678], [0.024, 10.211, 6.057], [4.476, 4.762, 12.055], [4.045, 9.175, 6.526], [3.999, 3.785, 13.262], [6.815, 3.069, 7.535], [0.403, 8.743, 5.536], [2.076, 5.134, 7.896], [9.358, 0.05, 8.747], [3.682, 5.298, 8.118], [0.218, 3.483, 5.342], [10.279, 6.094, 5.653], [7.656, 1.917, 5.416], [6.011, 8.112, 11.959], [2.203, 6.005, 11.95], [0.367, 7.736, 14.797], [3.295, 2.449, 12.708], [0.621, 7.326, 6.276], [3.843, 5.483, 9.709], [5.995, 9.578, 11.158], [5.503, 0.215, 10.124], [10.012, 4.974, 11.341], [2.228, 7.192, 6.065], [7.099, 4.052, 13.75], [4.264, 2.882, 6.227], [7.805, 0.562, 6.281], [8.265, 0.832, 7.826], [3.195, 1.0, 11.963], [6.604, 1.447, 9.832], [8.358, 3.372, 9.785], [6.435, 10.212, 6.276], [4.238, 3.925, 7.484], [3.748, 5.953, 11.267], [4.31, 6.599, 7.364], [0.992, 6.53, 9.916], [3.308, 7.849, 7.074], [0.558, 1.99, 10.616], [1.068, 7.938, 9.118], [9.982, 1.175, 9.706], [7.058, 3.302, 5.964], [0.625, 6.185, 11.426], [4.678, 7.284, 11.424], [5.545, 3.432, 5.347], [0.199, 7.421, 7.86], [10.246, 7.262, 12.243], [4.516, 2.419, 17.559], [4.534, 6.118, 17.585], [4.284, 4.292, 21.541], [0.402, 4.295, 23.016], [5.792, 9.614, 18.957], [3.323, 7.816, 17.627], [5.7, 6.047, 21.058], [3.17, 6.042, 21.253], [2.844, 0.791, 23.064], [7.119, 0.831, 19.364], [6.948, 2.541, 22.642], [0.641, 6.006, 18.89], [8.422, 6.042, 21.254], [6.949, 9.541, 22.642], [1.495, 0.578, 15.323], [9.78, 0.787, 19.427], [7.065, 4.297, 18.832], [8.094, 7.79, 23.066], [5.653, 4.295, 23.014], [5.697, 2.545, 21.056], [3.425, 4.254, 17.673], [1.699, 9.54, 22.643], [1.931, 2.835, 17.025], [9.859, 4.285, 19.273], [1.699, 6.041, 22.644], [4.286, 7.792, 21.543], [9.775, 7.839, 19.392], [1.833, 7.72, 19.109], [1.699, 2.541, 22.642], [0.403, 0.795, 23.015], [3.77, 7.619, 15.522], [9.536, 4.292, 21.542], [9.535, 7.794, 21.542], [0.402, 7.796, 23.018], [0.448, 2.546, 21.058], [5.072, 4.241, 16.065], [1.712, 0.796, 18.861], [8.475, 0.747, 17.87], [6.015, 6.01, 18.976], [3.171, 9.541, 21.254], [4.569, 4.273, 19.389], [8.415, 7.845, 17.687], [8.094, 0.791, 23.064], [1.906, 4.292, 19.122], [5.75, 2.366, 15.738], [7.114, 2.184, 17.254], [2.844, 7.789, 23.066], [3.17, 2.544, 21.253], [7.074, 7.72, 19.179], [8.421, 9.543, 21.254], [0.385, 9.495, 15.692], [2.845, 4.291, 23.067], [9.759, 6.245, 17.401], [9.534, 0.793, 21.54], [4.246, 1.186, 15.33], [5.934, 2.481, 19.019], [4.581, 0.741, 19.433], [4.284, 0.793, 21.541], [5.652, 0.796, 23.014], [0.45, 6.046, 21.059], [8.421, 2.543, 21.252], [5.652, 7.795, 23.017], [0.732, 9.481, 19.006], [0.449, 9.545, 21.058], [10.482, 4.472, 15.19], [4.523, 7.905, 19.371], [6.949, 6.041, 22.643], [5.699, 9.545, 21.059], [2.056, 5.938, 17.154], [9.847, 9.53, 17.477], [8.095, 4.291, 23.066], [0.701, 2.61, 18.917], [5.98, 8.185, 13.583], [5.572, 3.325, 13.714], [5.445, 6.239, 15.538], [9.184, 8.918, 11.252], [1.835, 9.227, 17.11], [7.064, 5.644, 14.031], [8.638, 9.573, 13.225], [6.652, 0.271, 14.807], [0.389, 2.426, 15.502], [3.099, 4.596, 14.304], [9.815, 2.395, 17.343], [7.288, 9.625, 17.536], [8.279, 8.549, 15.462], [1.493, 5.908, 15.099], [4.495, 9.526, 17.287], [8.564, 4.364, 17.166], [4.594, 9.638, 14.649], [7.123, 6.32, 16.976], [8.525, 7.272, 13.723], [3.044, 0.795, 17.13]]}, "notes_on_the_results": {"known_limit": "Where our DFT code holds a lanthanide's 4f shell in the core, it uses pslibrary's PAW files with an added f projector. That projector was set by agreement with VASP, so a repeat in VASP isn't wholly independent. "}, "run_times": ["melt and quench of 2 cells with the learned potential PET-MAD, 64 runs (164 atoms): 2,667 to 5,602 s each on 4 vCPUs (AMD EPYC, Intel Xeon).", "r²SCAN relaxation in our DFT code, 127 runs (164 atoms): 112 to 2,844 s each on 16 vCPUs (AMD EPYC, Intel Xeon).", "HSE06 single point in our DFT code, 4 runs (164 atoms): 563 to 2,771 s each on 16 vCPUs (AMD EPYC, Intel Xeon)."]}